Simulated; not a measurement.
{"formula": "VO", "space_group": "Pmmn", "property": "electronic permittivity and Born charges", "method": {"name": "HSE06 perturbation theory, with the ions held, on the structure from r²SCAN+U (U = 1 eV on V), in its magnetic order", "program": "dft", "known_error": "In our tests of HSE06 on 15 magnetic insulators, beside four in which it gave no value or didn't finish, the electronic permittivity was typically 6% from the measured one, and no crystal's mean error was much over 10%, except in two compounds of Eu, whose values were 20 and 51% too high."}, "notes": ["The indices and the reflectance, at normal incidence, hold well below the gap and above the vibrations, and the polarisability is by Clausius and Mossotti's relation. A single permittivity is a mean over directions, and the single index and the reflectance follow from the mean electronic permittivity. The principal indices are listed lowest first, and the birefringence is their spread.", "Tensors have x along a and y in the plane of a and b, and a Born tensor is that of the atom at its site's listed position, with a row for each direction of the field.", "The structure's stability wasn't tested in HSE06.", "The remaining notes are on the crystal's structure and ground state.", "A non-collinear magnetic order, of which none was calculated, may be lower.", "In our tests on oxides, the gap in r²SCAN with a U missed measured ones by 0.5 eV on average, and was about as often too wide as too narrow.", "r²SCAN+U can choose the wrong magnetic order, or give one to a crystal that really has none."], "caution": "The crystal's structure or ground state is in some doubt; see the notes after the results.", "values": {"electronic_permittivity": 5.51, "refractive_index": 2.35, "principal_refractive_indices": [2.283, 2.364, 2.395], "birefringence": 0.112, "reflectance_below_the_gap": 0.162, "electronic_polarisability_Å3_per_formula_unit": 2.87, "electronic_permittivity_tensor": [[5.21, 0, 0], [0, 5.59, 0], [0, 0, 5.74]], "born_charges_e": [{"site": "V", "mean": 2.1, "tensor": [[2.17, 0, 0], [0, 2.04, 0], [0, 0, 2.08]]}, {"site": "O", "mean": -2.1, "tensor": [[-2.17, 0, 0], [0, -2.04, 0], [0, 0, -2.08]]}]}, "structure": {"origin_choice": 2, "cell": {"a": 3.149, "b": 4.299, "c": 2.958}, "sites": [["V", "2a", 0.25, 0.25, 0.2146], ["O", "2b", 0.25, 0.75, 0.2818]], "relaxed_in": "r²SCAN+U (U = 1 eV on V)", "starting_structure": "a calculated one from the Materials Project"}, "ground_state": {"method": "r²SCAN+U", "program": "dft", "energy_above_hull_meV_per_atom": 0, "magnetic_order": "antiferromagnetic"}, "notes_on_the_results": {"notes": ["The remaining notes are on the crystal's structure and ground state.", "The crystal's relaxation began in space group C2/m with 4 atoms in the primitive cell, and ended within 0.03 Å of the higher symmetry of space group Pmmn.", "The lowest calculated mixture of competing phases rests on the fitted energy of V, with which that metal's compounds are usually off by 0.1 eV for each of its atoms, and seldom by over 0.3. Alloys and other metal-rich compounds of V are left out in r²SCAN+U, and one of them might lower the mixture."]}, "run_times": {"this_property": ["HSE06 single point (8 atoms, 48 k-points, spin-polarised): 8 s on 16 vCPUs (AMD EPYC).", "HSE06 DFPT permittivity and Born charges with their ground state (8 atoms, 48 k-points, 192-point k-mesh for the field's response in a reduced basis, 576-point k-mesh for the sum of the electric susceptibility, 24-point k-mesh for the exact exchange in that response, spin-polarised): 14 min on 16 vCPUs (AMD EPYC).", "Together these used 3.7 vCPU-hours."]}}